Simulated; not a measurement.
{"formula": "Cs3Na3CdBr8", "space_group": "R-3m", "property": "electric field gradients and quadrupole couplings", "method": {"name": "r²SCAN+rVV10", "program": "dft", "known_error": "In our tests on 74 crystals, 83 quadrupole couplings of various elements lay typically 10% from the measured ones, and within 25% four times in five, though small ones can be far off."}, "notes": ["The gradients are for atoms at rest. Vzz is the tensor's principal value of largest size. A coupling is the size of eQVzz/h, for the isotope's tabulated quadrupole moment Q (Stone, IAEA, INDC(NDS)-0833, 2021). A site's number counts its element's sites in the structure's order.", "The remaining notes are on the crystal's structure and ground state.", "The gap of a halide in r²SCAN+rVV10 is typically 25 to 35% too narrow, by our tests."], "values": {"sites": {"Cs": {"Vzz_1e21_V_per_m2": -12.4, "asymmetry": 0.26, "isotope": "133Cs", "quadrupole_coupling_size_MHz": 1.03, "highest_NQR_line_MHz": 0.218}, "Na": {"Vzz_1e21_V_per_m2": 0.3, "asymmetry": 0.01, "isotope": "23Na", "quadrupole_coupling_size_MHz": 0.752, "highest_NQR_line_MHz": 0.376}, "Cd": {"Vzz_1e21_V_per_m2": 1.38, "asymmetry": 0.0}, "Br1": {"Vzz_1e21_V_per_m2": 1.29, "asymmetry": 0.0, "Vzz_axis": "along c", "isotope": "79Br", "quadrupole_coupling_size_MHz": 9.61, "highest_NQR_line_MHz": 4.8}, "Br2": {"Vzz_1e21_V_per_m2": 12.1, "asymmetry": 0.12, "Vzz_axis": "towards a neighbouring Cd", "isotope": "79Br", "quadrupole_coupling_size_MHz": 90.5, "highest_NQR_line_MHz": 45.3}}}, "structure": {"cell": {"a": 8.658, "c": 24.654}, "sites": [["Cs", "9d", 0.5, 0, 0.5], ["Na", "9e", 0.5, 0, 0], ["Cd", "3a", 0, 0, 0], ["Br", "6c", 0, 0, 0.2681], ["Br", "18h", 0.1574, 0.8426, 0.0625]], "relaxed_in": "r²SCAN+rVV10", "starting_structure": "a calculated one from the Alexandria database"}, "ground_state": {"method": "r²SCAN+rVV10", "program": "dft", "energy_above_hull_meV_per_atom": 63, "magnetic_order": "none"}, "notes_on_the_results": {"notes": ["By Löwdin's projections, Br1's p orbital along the axis of Vzz holds 1.84 electrons, and the two across it 1.87 each on average; Br2's p orbital along the axis of Vzz holds 1.84 electrons, and the two across it 1.88 each on average. These counts move charge from anions to cations, so they compare only between sites with like neighbours, and to about 0.03 electron. In our tests an imbalance of under 0.2 electron followed the gradient poorly."]}, "run_times": {"this_property": ["r²SCAN+rVV10 single point with electric field gradients (15 atoms, 108 k-points): 13 s on 16 vCPUs (Intel Xeon).", "r²SCAN+rVV10 single point (15 atoms, 108 k-points): 18 s on 16 vCPUs (Intel Xeon).", "Together these used 8.3 vCPU-minutes."]}}